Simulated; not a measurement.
{"property": "core-level binding energies and their shifts (XPS)", "surface": "bare RuAl(110)", "species": "SF6 (sulfur hexafluoride), after a reaction on the surface. It is split into F3S (bonded to the surface's Ru), 2 × F (bonded to the surface's Al and Ru) and F (bonded to the surface's Al). Within the adsorbate 3 S–F bonds opened.", "structure_from": "r²SCAN+rVV10 in our DFT code relaxed it, after a search with a learned potential. That search was for the whole adsorbate and met this product on the way, so other products may lie lower, and the barrier to it wasn't calculated. In that functional it lies at -5.84 eV from the clean slab and the free adsorbate.", "series": ["Core levels of the products of the adsorption of fluorinating gases on bare RuAl(110), changing the gas", "Core levels of the products of the adsorption of compounds of S on bare RuAl(110), changing the ligands", "Core levels of the products of the adsorption of the compounds MF6 on bare RuAl(110), changing the central atom M", "Core levels of the products of the adsorption of SF6 on bare silicides and aluminides, changing the compound"], "slab": "The slab was cut from the bulk crystal, with 4 atomic layers. The lowest 2 are held at the bulk's places. Here its cell has 32 Ru, 32 Al, S and 6 F in all, on 1.00 nm², which makes 1.00 of the added species per nm².", "definition": "A binding energy is the energy that takes one electron out of that atom's core shell, with the other electrons relaxed and the nuclei held, as in the main line of an X-ray photoelectron spectrum (XPS). It counts from the Fermi level. For a shift from a gas, the clean face's work function is added. A shift is this line less the other, so that a positive one is a higher binding energy. Its initial-state part is the change in the depth of the shell's Kohn–Sham level without a hole, and its final-state part is the rest, which is negative where the hole is better screened. Satellites, multiplets and vibrations are left out.", "method": "Plane-wave PAW DFT in VASP 6.6.1, in r²SCAN, RPBE and PBEsol, all on that one structure, with a cutoff of 450 eV, real-space projectors, Gaussian smearing of 0.15 eV, a Γ-centred 3×3 mesh, and the Coulomb kernel cut off across the vacuum. The PAW files are Ru, Al_GW, S_GW and F. Each energy is the difference of two self-consistent total energies, with and without the hole (ΔSCF). The hole is spherical and has no spin, and the rest of the core is frozen. The runs have no spin. The electron goes to the Fermi level. Our own classical correction, for a charge and its mirror image with the calculated dipole, takes out the repulsion of the hole's periodic images. Charges are Bader's, from critic2, and count the hole's own. They're only a rough guide to a shift, since a hole makes its atom's basin swell, and the border between two atoms of one element moves easily. So a species' gain of Bader electrons overstates what the hole draws from the slab, most of all where its atom is bonded to the surface. A bond here is a distance within about 0.4 Å of the sum of two covalent radii.", "scale": "The calculation gives only differences, so each functional is made to match one measured line of each element, which no shift depends on: S 2p3/2 at 170.2 eV in H2S gas (as given by Jolly, 1980); F 1s at 694.31 eV in HF gas (as given by Beach, 1985); Al 2p3/2 at 72.7 eV from the Fermi level in aluminium (as given by Preobrajenski et al., 2021); Ru 3d5/2 at 280 eV from the Fermi level in ruthenium (as given by the X-Ray Data Booklet).", "known_errors": "Our lab check was on faces of metals, clean and with atoms or small molecules. r²SCAN missed 19 measured shifts of the substrate's own top atoms by 0.07 eV on average, or 20% of their mean size (RPBE by 0.06 eV and PBEsol by 0.06 eV), and by 0.1 at most, and had the right sign in 15 of the 15 of 0.2 eV or more. It missed 34 binding energies by 0.20 eV on average, or 0.05% (RPBE by 0.26 eV and PBEsol by 0.27 eV), and by 0.7 at most. In a change of those from one species or surface to another it missed by 0.29 eV, or 23% of the changes' mean size. That met our own marks. It had no case like this one, with such a species on this sort of substrate, so these values' errors may be larger. The scale of Al and Ru is set in a metallic crystal, and carries over to other materials less well. On such scales r²SCAN's binding energies of gases were off from measurements by -0.1 to +0.1 eV for Sn, -1.2 to -0.3 eV for Ti, -1.1 to -0.3 eV for Cr, +0.3 to +0.4 eV for Fe and +0.2 to +0.9 eV for Co (at most 0.3%), and no other element was tested. A distance between such a line and another element's has that error too, and shifts between like compounds should be surer. On the molecules by which we chose the PAW files, r²SCAN's shifts differed on average from those of all-electron PySCF, whose whole core relaxes, by 0.29 eV for S (6%; 6 molecules; 0.05 eV in the final-state part alone), 0.03 eV for F (3%; 8 molecules; 0.01 eV in the final-state part alone), 0.15 eV for Al (6%; 6 molecules; 0.09 eV in the final-state part alone) and 0.34 eV for Ru (5%; 3 molecules; 0.07 eV in the final-state part alone). In tests on Al, Cu or Ru, a line moved by 0.02 eV on average and 0.07 at most with the holes twice as far apart, at the same coverage (6 holes, in PBEsol); by 0.01 eV on average and 0.02 at most with a finer k-mesh (6 holes, in PBEsol); by 0.04 eV on average and 0.14 at most with a cutoff of 600 eV and exact projectors (6 holes, in r²SCAN). At the top of a tall species the holes' distance moved one by 0.11 eV. No thicker slab of a metal was tested. No shift of a surface species from a free molecule was checked against measurements, and such a one also has the error of the face's vacuum level. The lines are for this coverage, and include the field of the species in the other cells. In three PBEsol tests outside metals, a quarter of the coverage moved a line by 0.14 to 0.37 eV, or 14 to 27% of the species' change to the vacuum level. A line also depends on its structure: bonds 0.02 Å shorter moved one molecule's Hf 4f by 0.22 eV.", "not_calculated": "The lines of 1 further sort of atom in or beside the species.", "substrate": {"about": "Its own lines are of a hole in a supercell of 128 atoms of the bulk crystal, at the slab's calculated lattice. The scales' crystals have lattices of their own, so even a pure metal's line can differ a little from the one that sets its scale.", "binding_energy_eV": {"Ru 3d5/2": {"r²SCAN": 278.67, "RPBE": 278.71, "PBEsol": 278.68}, "Al 2p3/2": {"r²SCAN": 71.62, "RPBE": 71.71, "PBEsol": 71.67}}, "clean_face's_work_function_eV": {"r²SCAN": 4.75, "RPBE": 4.58, "PBEsol": 4.8}, "work_function_with_the_species_in_r²SCAN_eV": 5.27}, "lines": [{"line": "S 2p3/2", "atom": "S1", "which_is": "S in F3S, bonded to 3 F, and to Ru of the surface", "atoms_like_it_with_itself": 1, "bond_lengths_ang": {"F": [1.59, 1.59, 1.61], "surface Ru": [2.01]}, "height_over_the_clean_face's_outermost_heavy_atom_ang": 2.2, "binding_energy_eV": {"r²SCAN": 167.06, "RPBE": 166.89, "PBEsol": 166.89}, "shifts": [{"from": "free SF6's S bonded to 6 F", "eV": {"r²SCAN": -8.28, "RPBE": -8.09, "PBEsol": -7.88}, "initial-state_part_in_r²SCAN_eV": -4.04, "final-state_part_in_r²SCAN_eV": -4.24}], "in_r²SCAN": {"bader_charge_without_and_with_the_hole_e": [1.9, 1.22], "species'_gain_of_bader_electrons_with_the_hole": 1.09, "correction_for_the_hole's_images_already_included_eV": 0.0}}, {"line": "F 1s", "atom": "F2", "which_is": "F, bonded to 2 Al of the surface", "atoms_like_it_with_itself": 1, "bond_lengths_ang": {"surface Al": [1.89, 1.96]}, "height_over_the_clean_face's_outermost_heavy_atom_ang": 1.4, "binding_energy_eV": {"r²SCAN": 684.78, "RPBE": 684.7, "PBEsol": 684.81}, "shifts": [{"from": "free SF6's F bonded to S", "eV": {"r²SCAN": -5.36, "RPBE": -5.31, "PBEsol": -5.19}, "initial-state_part_in_r²SCAN_eV": -1.5, "final-state_part_in_r²SCAN_eV": -3.86}], "in_r²SCAN": {"bader_charge_without_and_with_the_hole_e": [-0.9, -0.15], "species'_gain_of_bader_electrons_with_the_hole": 0.32, "correction_for_the_hole's_images_already_included_eV": -0.01}}, {"line": "F 1s", "atom": "F3", "which_is": "F, bonded to Al and Ru of the surface", "atoms_like_it_with_itself": 2, "bond_lengths_ang": {"surface Al": [1.75], "surface Ru": [2.3]}, "height_over_the_clean_face's_outermost_heavy_atom_ang": 1.5, "binding_energy_eV": {"r²SCAN": 683.95, "RPBE": 683.91, "PBEsol": 684.02}, "shifts": [{"from": "free SF6's F bonded to S", "eV": {"r²SCAN": -6.19, "RPBE": -6.1, "PBEsol": -5.98}, "initial-state_part_in_r²SCAN_eV": -2.43, "final-state_part_in_r²SCAN_eV": -3.76}], "in_r²SCAN": {"bader_charge_without_and_with_the_hole_e": [-0.83, -0.09], "species'_gain_of_bader_electrons_with_the_hole": 0.34, "range_of_the_like_atoms'_initial-state_shifts_from_this_one_eV": [0.0, 0.06], "correction_for_the_hole's_images_already_included_eV": -0.01}}, {"line": "F 1s", "atom": "F4", "which_is": "F in F3S, bonded to S", "atoms_like_it_with_itself": 3, "bond_lengths_ang": {"S": [1.59]}, "height_over_the_clean_face's_outermost_heavy_atom_ang": 3.2, "binding_energy_eV": {"r²SCAN": 685.96, "RPBE": 685.86, "PBEsol": 685.94}, "shifts": [{"from": "free SF6's F bonded to S", "eV": {"r²SCAN": -4.18, "RPBE": -4.15, "PBEsol": -4.06}, "initial-state_part_in_r²SCAN_eV": -0.56, "final-state_part_in_r²SCAN_eV": -3.62}], "in_r²SCAN": {"bader_charge_without_and_with_the_hole_e": [-0.66, 0.01], "species'_gain_of_bader_electrons_with_the_hole": 0.78, "range_of_the_like_atoms'_initial-state_shifts_from_this_one_eV": [-0.12, 0.02], "correction_for_the_hole's_images_already_included_eV": -0.05}}, {"line": "Al 2p3/2", "atom": "Al5", "which_is": "surface Al bonded to 6 Ru and 2 Al, and to 2 F of the species", "atoms_like_it_with_itself": 1, "bond_lengths_ang": {"Ru": [2.58, 2.62, 2.65, 2.67, 2.72, 2.76], "Al": [2.91, 3.01], "species F": [1.78, 1.96]}, "height_over_the_clean_face's_outermost_heavy_atom_ang": 0.2, "binding_energy_eV": {"r²SCAN": 73.04, "RPBE": 73.06, "PBEsol": 72.98}, "shifts": [{"from": "the substrate's own line", "eV": {"r²SCAN": 1.42, "RPBE": 1.36, "PBEsol": 1.31}, "initial-state_part_in_r²SCAN_eV": 1.24, "final-state_part_in_r²SCAN_eV": 0.18}], "in_r²SCAN": {"bader_charge_without_and_with_the_hole_e": [2.11, 1.21], "correction_for_the_hole's_images_already_included_eV": 0.0}}, {"line": "Ru 3d5/2", "atom": "Ru6", "which_is": "surface Ru bonded to 6 Al and 4 Ru, and to F of the species", "atoms_like_it_with_itself": 2, "bond_lengths_ang": {"Al": [2.5, 2.54, 2.54, 2.59, 2.66, 2.69], "Ru": [2.95, 2.97, 2.99, 3.05], "species F": [2.3]}, "height_over_the_clean_face's_outermost_heavy_atom_ang": 0.0, "binding_energy_eV": {"r²SCAN": 278.57, "RPBE": 278.6, "PBEsol": 278.6}, "shifts": [{"from": "the substrate's own line", "eV": {"r²SCAN": -0.1, "RPBE": -0.11, "PBEsol": -0.08}, "initial-state_part_in_r²SCAN_eV": 0.05, "final-state_part_in_r²SCAN_eV": -0.15}], "in_r²SCAN": {"bader_charge_without_and_with_the_hole_e": [-1.41, -1.3], "correction_for_the_hole's_images_already_included_eV": 0.0}}, {"line": "Ru 3d5/2", "atom": "Ru7", "which_is": "surface Ru bonded to 6 Al and 4 Ru, and to S of the species", "atoms_like_it_with_itself": 1, "bond_lengths_ang": {"Al": [2.54, 2.56, 2.58, 2.58, 2.74, 2.75], "Ru": [3.02, 3.04, 3.05, 3.14], "species S": [2.01]}, "height_over_the_clean_face's_outermost_heavy_atom_ang": 0.2, "binding_energy_eV": {"r²SCAN": 279.52, "RPBE": 279.49, "PBEsol": 279.43}, "shifts": [{"from": "the substrate's own line", "eV": {"r²SCAN": 0.85, "RPBE": 0.78, "PBEsol": 0.75}, "initial-state_part_in_r²SCAN_eV": 0.62, "final-state_part_in_r²SCAN_eV": 0.23}], "in_r²SCAN": {"bader_charge_without_and_with_the_hole_e": [-1.58, -1.55], "correction_for_the_hole's_images_already_included_eV": 0.0}}, {"line": "Al 2p3/2", "atom": "Al8", "which_is": "surface Al bonded to 6 Ru and 2 Al, and to F of the species", "atoms_like_it_with_itself": 1, "bond_lengths_ang": {"Ru": [2.52, 2.55, 2.57, 2.65, 2.66, 2.66], "Al": [2.91, 3.0], "species F": [1.89]}, "height_over_the_clean_face's_outermost_heavy_atom_ang": 0.1, "binding_energy_eV": {"r²SCAN": 72.26, "RPBE": 72.33, "PBEsol": 72.3}, "shifts": [{"from": "the substrate's own line", "eV": {"r²SCAN": 0.64, "RPBE": 0.62, "PBEsol": 0.63}, "initial-state_part_in_r²SCAN_eV": 0.75, "final-state_part_in_r²SCAN_eV": -0.11}], "in_r²SCAN": {"bader_charge_without_and_with_the_hole_e": [1.91, 0.73], "correction_for_the_hole's_images_already_included_eV": 0.0}}], "agreement_of_the_functionals": {"shifts_whose_sign_they_agree_on": 7, "shifts_whose_sign_they_disagree_on": 0, "other_shifts_within_0.1_eV_of_zero_in_one_or_more": 1, "their_mean_span": "0.14 eV, or 4% of the shifts' mean size"}, "clean_face's_top_atoms'_binding_energies_in_r²SCAN_eV": ["Ru bonded to 6 Al and 4 Ru, 0.0 Å deep: 278.53", "Al bonded to 6 Ru and 4 Al, 0.0 Å deep: 71.71", "Al bonded to 8 Ru and 6 Al, 2.1 Å deep: 71.68", "Ru bonded to 8 Al and 6 Ru, 2.1 Å deep: 278.81"], "structure": {"about": "In Å, with z along the outward normal. The atoms with lines are numbered, and the rest of the species and the slab's nearest atoms follow.", "cell_ang": [[11.907, 0.0, 0.0], [-5.954, 8.42, 0.0], [0.0, 0.0, 20.0]], "atoms": ["S1 0.00 0.00 0.00", "F2 3.09 -2.04 -0.85", "F3 -2.13 -2.85 -0.72", "F4 1.11 -0.62 0.96", "Al5 1.53 -2.16 -2.02", "Ru6 -2.91 -4.41 -2.23", "Ru7 0.02 -0.06 -2.01", "Al8 4.43 -2.29 -2.16", "F 0.74 -3.06 -0.70", "F -1.18 -0.56 0.92", "F 0.02 1.37 0.85", "Al -1.48 -2.12 -2.18", "Ru 0.07 -4.45 -2.25", "Ru 3.03 -0.04 -2.31", "Al -4.44 -6.39 -2.27", "Ru 5.95 -4.31 -2.25", "Al -1.47 -4.41 -4.33", "Al -1.46 1.98 -2.26", "Al -1.43 -6.47 -2.29", "Ru 2.96 -2.28 -4.24", "Ru 5.94 -0.22 -2.26", "Al -4.44 -4.39 -4.32", "Ru 5.94 -2.30 -4.34", "Ru 2.96 -4.50 -2.31", "Al -4.48 -2.26 -2.27", "Ru 0.02 -2.30 -4.22", "Al 1.47 -0.18 -4.33", "Al -1.47 -0.19 -4.32", "Ru -2.96 -2.29 -4.29", "Ru -2.97 -6.50 -4.33", "Al 4.46 -4.39 -4.34", "Al 4.47 -0.20 -4.35", "Ru -3.01 -0.08 -2.27", "Ru 0.00 1.93 -4.32", "Al 1.48 -4.42 -4.36"]}, "run_times": ["the ground state of a slab in VASP, in PBEsol and then RPBE and then r²SCAN (71 atoms): 1,253 s on 16 vCPUs (AMD EPYC).", "a core hole of a slab in VASP, in PBEsol and then RPBE and then r²SCAN, 8 runs (71 atoms): 847 to 6,089 s each on 16 vCPUs (AMD EPYC, Intel Xeon)."]}